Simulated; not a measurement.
{"formula": "MoTe2", "space_group": "P6_3/mmc", "property": "point defect", "of": {"defect": "Pm on Mo's site"}, "method": {"name": "r²SCAN+rVV10 supercell at one k-point, searched from several starting structures in PBEsol, corrected for its size, and set against HSE06's band edges, with the energies of the states that are stable or nearly so from a larger supercell of 114 atoms, with the 4f electrons of Pm held in the core, as many as Pm³⁺ has", "program": "VASP 6.6.1, with our DFT code for the band edges and the permittivity, and pydefect 0.10.1 for the correction", "known_error": "This sort of defect wasn't checked systematically, but donors' levels deeper than 0.1 eV were 0.4 eV from measured ones on average, and anion vacancies' 0.6 eV; any level at which the 4f shell of Pm gains or loses an electron is missing, and so is any charge that needs one; formation energies were 0.5 eV off for Schottky and Frenkel pairs, nearly all in halides, and a like calculation of neutral oxygen vacancies was 0.8 eV off; those tests had no larger supercell."}, "notes": ["Charges from +3 to −1 were calculated, in a supercell of 54 atoms whose images lie 10.6 Å apart. There, at one mean-value k-point, away from Γ, VASP relaxed 19 defect structures with PBEsol, and then, with r²SCAN+rVV10, the best at each charge that the defect held. A relaxation stops, often at its first step in the second functional, once it is predicted to gain under 4 meV more in the first or 8 meV in the second, and that gain is counted. One that runs out of steps may have up to 50 meV left. The size correction (after Kumagai and Oba) uses a static permittivity of 9 to 20 by axis.", "The 4f electrons of Pm are held in the core, so any band edge, level or trapping that they would bring is left out.", "The remaining notes are on the crystal's structure and ground state.", "Without spin–orbit coupling, a narrow gap in r²SCAN+rVV10 of a compound of Sb, Te, Hg or Tl can be too wide as well as too narrow."], "caution": "Some of these results are doubtful; see the notes after them.", "structure": {"cell": {"a": 3.542, "c": 14.18}, "sites": [["Mo", "2c", "1/3", "2/3", 0.25], ["Te", "4f", "1/3", "2/3", 0.6234]], "relaxed_in": "r²SCAN+rVV10", "starting_structure": "a measured one from the Crystallography Open Database"}, "values": {"host_band_gap_eV": 1.19, "stable_charges": [0, -1], "further_charges_may_be_stable": true, "transition_levels": [{"charges": "0/-1", "above_valence_band_eV": 0.45, "below_conduction_band_eV": 0.74}], "formation_energy_with_fermi_level_at_valence_band_top_eV": {"0": 3.06, "-1": 3.5}, "formation_energy_with_fermi_level_in_mid_gap_eV": null, "growth_for_these_energies": {"favours_the_defect": "most", "chemical_potentials_from_elements_at_0_K_eV": {"Pm": -4.02, "Mo": -0.51}, "in_equilibrium_with": ["solid PmTe₂ (structure by analogy)"]}, "unpaired_electrons_outside_4f_shells": {"0": 1, "-1": 2}, "capture_of_a_carrier": {"charge_before": 0, "captures": "electron", "zero_phonon_line_eV": 0.74, "relaxation_energy_eV": 0.08, "mean_phonon_energy_meV": null, "huang_rhys_factor": null, "classical_barrier_to_nonradiative_capture_eV": null, "emission_peak_if_radiative_eV": 0.66, "emission_width_at_300_K_eV": 0.15}}, "ground_state": {"method": "r²SCAN+rVV10", "program": "our DFT code", "energy_above_hull_meV_per_atom": 0, "magnetic_order": "none"}, "notes_on_the_results": {"notes": ["Aligned by the mean electrostatic potential, HSE06's valence-band top lies 0.22 eV below r²SCAN+rVV10's, and its conduction-band bottom 0.11 eV above r²SCAN+rVV10's, whose gap is 0.86 eV with the supercell's settings. These values leave out spin–orbit coupling, which narrows the ground state's gap by 0.02 eV. Unless it is said below, a deep level stays put while those edges move, so its depth changes by that edge's shift.", "With r²SCAN+rVV10, VASP also relaxed the states that are stable or nearly so in a larger supercell, of 114 atoms whose images lie 15.4 Å apart, and corrected them likewise. That changed their energies by −0.24 eV at 0 and −0.23 eV at −1. The results include those changes, while the structures, the relaxation that follows a capture and any other state's energy are the first cell's. Counting from the valence-band top, the first cell alone gave (0/−1) at 0.44 eV. A still larger cell might move the formation energy by up to as much again, either way.", "At a charge of −1, with two unpaired electrons and 83% of the atoms' spin on seven Mo, it has 6 Te at 2.97 Å, where Mo had 6 Te at 2.72 Å. At a charge of 0, with one unpaired electron and 86% of the atoms' spin on six Mo, it has 6 Te at 2.97 Å, where Mo had 6 Te at 2.72 Å.", "At a charge of 0 the defect can capture an electron from the conduction-band bottom, which frees 0.74 eV. The atoms then move, by 1.6 amu^½ Å in mass-weighted distance, and give 0.08 eV to phonons, so the emission peaks at 0.66 eV. They relax too little within the cell for the phonons' energy to be told from noise, but by a classical estimate the band is 0.15 eV wide at half its height at 300 K. As it came, that energy is 19 meV, for a Huang–Rhys factor of 4.4, which is only for information. The two states' parabolas cross 1.3 eV up, which is the classical barrier to capture without light. Any error in HSE06's gap passes into these energies. This isn't the light of a transition within Pm's own d or f shells, which wasn't calculated. With so little relaxation the barrier can't be told from noise either. In our tests in GaN, this method's emission peaks were 0.15 to 0.9 eV too low.", "These numbers aren't settled, and are only for information. With the Fermi level at the valence-band top, the formation energy came out at 3.65 eV at a charge of +1. In mid-gap the formation energy came out at 2.91 eV.", "No charge more negative than −1 was calculated, though it may reach one, so a level may be missing, and the formation energy too high. This Pm has three valence electrons fewer than the Mo that it replaces, so the defect could take electrons as far as a charge of −3, and may well have further acceptor levels. Each charge's spin was chosen in PBEsol, at a k-point that splits degenerate levels, so a higher one may be the true one. Only the nearest neighbours are listed, so longer bonds may be left out."]}, "run_times": {"this_property": ["Our DFT code, r²SCAN single point, 2 runs (6 atoms): 9 s (363 k-points) and 11 s (98 k-points) on 4 vCPUs.", "Our DFT code, r²SCAN single point with band energies, 3 runs (6 atoms): from 5 s (243 k-points, bands at 14 k-points) to 10 s (243 k-points, bands at 91 k-points) on 4 vCPUs, summing to 21 s.", "Our DFT code, HSE06 single point with band energies (6 atoms, 128 k-points, bands at 3 k-points): 39 s on 16 vCPUs (AMD EPYC).", "Our DFT code, HSE06 single point (6 atoms, 128 k-points): 21 s on 16 vCPUs (AMD EPYC).", "Our DFT code, r²SCAN DFPT Γ-point phonons, permittivity and Born charges with their ground state (6 atoms, 243 k-points, 243-point k-mesh for the density and further k-points of its own for the field's response): 24 s on 16 vCPUs (AMD EPYC).", "pydefect, finite-size charge corrections, 23 runs: 2 to 4 s each on 4 vCPUs, summing to 55 s.", "Its runs, timed or not, include those on the perfect crystal, and any on an element, but not those behind its hull of competing phases."]}}